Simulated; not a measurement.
{"formula": "Ba2ZnAs2", "space_group": "P2_1/c", "property": "orbital make-up of the electronic states", "method": {"name": "r²SCAN+rVV10, with Löwdin's projections of the states", "program": "our DFT code", "known_error": "In our tests on 61 crystals, our DFT code and VASP agreed within 0.05 eV on a centre and 1 point on a share nine times in ten, but another choice of orbitals often changes a share by 10 to 60% of itself, and typically moves a centre by 0.1 eV, or by 0.3 for an early metal's d and 0.7 for a metal's p."}, "notes": ["Our DFT code projects the states on free atoms' orbitals, made orthogonal by Löwdin's method, and our own script averages over energy, so counts and shares are approximate.", "A shell's centre is the mean energy of the middle 80% of its filled states, over all its element's atoms, and its marks are the means around their 10% and 90% points. Its count includes its share of the bonds, so a formally empty shell has one too.", "In our tests against measurement (in arXiv:1505.05245 and arXiv:2007.11150), r²SCAN put the d states of Zn and Cd 1.6 to 3.2 eV too high.", "Energies are from the valence-band top, and states are counted down to −17 eV. A shell may have gaps between its marks, so its centre is a mean and needn't be a level. Weight in a distant band can pull a mark far out, and the centre too.", "The shares of the highest filled and the lowest empty state are means over any states that are degenerate with them. Those within 0.3 eV can differ, since a flatter band nearby can outweigh that state.", "The rest of the states lies in shells that aren't named, such as most elements' outer s, or in no orbital, as between the atoms. Most metals' empty p shells aren't projected on, so their neighbours' counts and shares take in part of that weight.", "The empty d shell of Ba is projected on for the shares, and not for the counts.", "The d shell of Ba is wide enough to take in part of the neighbours' states, so its weight in the filled states can be too high.", "These states are calculated without spin–orbit coupling, which would split Ba 5p."], "caution": "The crystal's structure or ground state is in some doubt; see the notes after the results.", "structure": {"cell": {"a": 8.93, "b": 9.579, "c": 7.792, "beta": 106.78}, "sites": [["Ba", "4e", 0.0193, 0.1482, 0.2726], ["Ba", "4e", 0.4655, 0.6603, 0.0991], ["Zn", "4e", 0.2877, 0.0356, 0.9626], ["As", "4e", 0.2357, 0.6028, 0.6799], ["As", "4e", 0.2593, 0.1133, 0.6747]], "relaxed_in": "r²SCAN+rVV10", "starting_structure": "a calculated one from the Open Quantum Materials Database"}, "values": {"filled_shells": {"Ba 5p": {"electrons_per_atom": 6.0, "centre_eV": -13.04, "lower_mark_eV": -13.5, "upper_mark_eV": -12.5}, "Zn 3d": {"electrons_per_atom": 10.0, "centre_eV": -7.01, "lower_mark_eV": -7.1, "upper_mark_eV": -6.9}, "As 4s": {"electrons_per_atom": 1.8, "centre_eV": -9.53, "lower_mark_eV": -10.6, "upper_mark_eV": -6.9}, "As 4p": {"electrons_per_atom": 4.8, "centre_eV": -1.22, "lower_mark_eV": -3.3, "upper_mark_eV": -0.3}}, "shares_within_0.3_eV_of_the_valence_band_top_percent": {"As 4p": 79, "Ba 5d": 15, "Zn 3d": 1, "the rest": 5}, "shares_within_0.3_eV_of_the_conduction_band_bottom_percent": {"Ba 5d": 59, "As 4p": 13, "As 4s": 1, "the rest": 26}, "shares_of_the_highest_filled_state_percent": {"As 4p": 88, "Ba 5d": 4, "the rest": 7}, "shares_of_the_lowest_empty_state_percent": {"Ba 5d": 65, "As 4p": 10, "As 4s": 1, "the rest": 24}}, "ground_state": {"method": "r²SCAN+rVV10", "program": "our DFT code", "energy_above_hull_meV_per_atom": 106, "magnetic_order": "none"}, "notes_on_the_results": {"notes": ["The highest energy at which Ba 5p holds most of the states is −12.76 eV, and the next band begins 2.40 eV above that.", "The remaining notes are on the crystal's structure and ground state.", "Started from a learned potential's guess instead, DFT relaxes the crystal into another form, with space group Pnma and 30.91 Å³ per atom, which is 94 meV per atom lower.", "The crystal lies 106 meV per atom above another structure of this formula, a measured one (COD 4315625) in space group Ibam.", "At its size, the gap in r²SCAN+rVV10 is typically 20 to 40% too narrow, by our tests, and can be under half the real one."]}, "run_times": {"this_property": ["Our DFT code, r²SCAN+rVV10 single point with density of states, 2 runs (20 atoms, 36 k-points, 336-point k-mesh for the density of states): 2.4 to 2.6 min each on 16 vCPUs (Intel Xeon).", "Of these, the runs added for the analysis of the shells (methods run: r²SCAN+rVV10) used 38 vCPU-minutes.", "Of these, the runs added for the analysis of the band edges (methods run: r²SCAN+rVV10) used 42 vCPU-minutes.", "A calculation may also rest on runs that weren't added for it."]}}